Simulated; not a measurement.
{"formula": "MnInAlTe4", "space_group": "I-4", "property": "surface energy and band edges", "of": {"face": "(0 0 1)", "termination": "half a plane of Al, with 2 Te at 1.32 Å beneath it as cut"}, "method": {"name": "r²SCAN+rVV10 on a slab, with HSE06 for the band edges that are marked so", "program": "dft"}, "notes": ["The cut leaves half of one plane on each side, and a face that ends in a whole plane can have very different values.", "The cut breaks 5.2 Al–Te (2.63 Å) bonds per nm², for the two new faces together.", "The slab is bare and stoichiometric. A learned potential (PET-OMat) chose its cut and starting positions, from which r²SCAN+rVV10 relaxed it, with its middle held.", "The values leave out spin–orbit coupling.", "The remaining notes are on the crystal's structure and ground state.", "Without a U, the gap in r²SCAN+rVV10 of a compound with moments on an open d shell can be several times too narrow.", "With spin–orbit coupling a gap in r²SCAN+rVV10 is usually too narrow, so it needn't be nearer the real one than the gap without.", "r²SCAN+rVV10 can choose the wrong magnetic order, or give one to a crystal that really has none."], "caution": "Some of these results are doubtful; see the notes after them.", "values": {"surface_energy_J_per_m2": null, "ionisation_energy_eV": null, "electron_affinity_eV": null}, "structure": {"cell": {"a": 6.228, "c": 11.97}, "sites": [["Mn", "2a", 0, 0, 0], ["In", "2b", 0, 0, 0.5], ["Al", "2c", 0, 0.5, 0.25], ["Te", "8g", 0.2363, 0.2533, 0.8603]], "relaxed_in": "r²SCAN+rVV10", "starting_structure": "a calculated one, made by putting other elements into a structure from the Materials Project or the Crystallography Open Database and relaxing it with the learned potential PET-OMat", "slab": {"atoms": 84, "thickness_A": 18.0, "surface_cell": {"a": 12.46, "b": 12.46, "gamma": 90.0}}}, "ground_state": {"method": "r²SCAN+rVV10", "program": "dft", "energy_above_hull_meV_per_atom": 0, "magnetic_order": "antiferromagnetic"}, "notes_on_the_results": {"notes": ["The slab, or the cell that it's set against, may not have kept the crystal's state of spins and orbitals, since the slab has under a quarter of that cell's gap. So its figures are unreliable, and none is given as a value."], "on_the_method": {"known_error": "None applies, since it gives no value."}}, "run_times": {"this_property": ["The learned potential PET-OMat, first guess at the structure, which DFT may not use (14 atoms): 8 s on 4 vCPUs (AMD EPYC).", "The learned potential PET-OMat, screening and relaxations of candidate slabs, 5 runs (at most 96 atoms): from 58 s (1 face) to 4.2 min (13 faces) on 16 vCPUs, summing to 9.3 min.", "r²SCAN+rVV10 single point, 30 runs (spin-polarised): from 14 s (14 atoms, 36 k-points) to 26 min (56 atoms, 45 k-points, cell with vacuum) on 16 vCPUs, summing to 2.1 h.", "r²SCAN+rVV10 single point (84 atoms, 25 k-points, spin-polarised, cell with vacuum): 15 min on 32 vCPUs (Intel Xeon).", "r²SCAN+rVV10 relaxation in a fixed cell, 5 runs (spin-polarised, cell with vacuum): from 5.0 min (84 atoms, 4 k-points, 5 steps) to 16 min (84 atoms, 9 k-points, 6 steps) on 16 vCPUs (Intel Xeon), summing to 46 min.", "HSE06 single point with band energies (14 atoms, 18 k-points, bands at 5 k-points, spin-polarised): 92 s on 16 vCPUs (Intel Xeon).", "r²SCAN+rVV10 single point with band energies, 2 runs (spin-polarised): 28 s (14 atoms, 18 k-points, bands at 1 k-point) and 17 min (84 atoms, 4 k-points, bands at 14 k-points, cell with vacuum) on 16 vCPUs (Intel Xeon).", "HSE06 single point, 2 runs (56 atoms, spin-polarised, cell with vacuum): 2.2 min (1 k-point) and 12 min (4 k-points) on 16 vCPUs.", "Together these used 65 vCPU-hours.", "These runs were for 8 cuts of its faces together."]}}